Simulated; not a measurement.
{"formula": "Ru2TiGe", "space_group": "Fm-3m", "property": "relaxed structure and ground state", "method": {"name": "r²SCAN", "program": "VASP 6.6.1", "in_general": "The crystal is relaxed with density functional theory in VASP, a plane-wave PAW code, using r²SCAN, a meta-GGA functional, with spin. DFT starts from a learned potential's guess (PET-MAD or PET-OMat) where that lies near the starting structure, and from the starting structure too where the guess goes far. A few collinear magnetic orders are tried wherever a moment survives, and the relaxation keeps the starting symmetry unless such an order lowers it. All this is at 0 K, for perfectly ordered crystals, without zero-point energy, spin–orbit coupling, a Hubbard U or long-range dispersion forces. VASP gives the energies, forces and stresses, and our own optimiser moves the atoms and the cell, with the stress corrected for the finite cutoff."}, "values": {"volume_Å3_per_atom": 13.77, "density_g_per_cm3": 9.73, "formation_energy_eV_per_atom": -0.766, "cohesive_energy_eV_per_atom": 6.04, "band_gap_eV": 0.08, "least_direct_gap_eV": 0.39, "magnetic_order": "none"}, "structure": {"cell": {"a": 6.039}, "sites": [["Ru", "8c", 0.25, 0.25, 0.25], ["Ti", "4a", 0, 0, 0], ["Ge", "4b", 0.5, 0.5, 0.5]], "relaxed_in": "r²SCAN", "starting_structure": "a calculated one from the Materials Cloud three-dimensional crystals database, as copied in the data set Massive Atomic Diversity", "before_relaxation": {"space_group": "Fm-3m", "cell": {"a": 6.007}, "sites": [["Ru", "8c", 0.25, 0.25, 0.25], ["Ti", "4a", 0, 0, 0], ["Ge", "4b", 0.5, 0.5, 0.5]]}}, "notes_on_the_results": {"notes": ["Relaxed Ru₂TiGe: space group Fm-3m, 4 atoms in the primitive cell, 13.77 Å³ per atom, 9.73 g/cm³", "Neighbours: Ru has 4 Ge at 2.62 Å, 4 Ti at 2.62 Å and 6 Ru at 3.02 Å. Ti has 8 Ru at 2.62 Å and 6 Ge at 3.02 Å. Ge has 8 Ru at 2.62 Å and 6 Ti at 3.02 Å.", "Formation energy: −0.766 eV per atom, from hcp Ru (space group P6_3/mmc), ω-Ti (space group P6/mmm, lower in r²SCAN than its usual form) and Ge (space group Fd-3m).", "Cohesive energy: 6.04 eV per atom, from free atoms. The elements' own are Ru 6.29, Ti 4.67, Ge 3.87. These all leave out spin–orbit coupling, which usually lowers a free atom's energy more than a bound one's, and so would probably lower the crystal's cohesive energy by up to about 0.14 eV per atom.", "Magnetism: no moments. No lower state came from starting with parallel spins.", "Band gap (r²SCAN): 0.08 eV, indirect, from Γ to X. The least direct gap is 0.39 eV, at Γ."]}, "run_times": {"this_calculation": ["VASP, r²SCAN single point, 4 runs (4 atoms): from 32 s (432 k-points, light settings) to 57 s (432 k-points, spin-polarised, light settings) on 4 vCPUs (AMD EPYC), summing to 2.9 min.", "The learned potential PET-OMat, finite-difference Hessian to precondition DFT's relaxation, 3 runs (4 atoms): 10 to 12 s each on 4 vCPUs, summing to 34 s.", "VASP, r²SCAN relaxation, 3 runs (4 atoms): from 87 s (7×7×7 k-mesh, 2 steps) to 1.8 min (6×6×6 k-mesh, 3 steps) on 4 vCPUs (AMD EPYC), summing to 4.8 min.", "VASP, r²SCAN single point with band energies (4 atoms, 9×9×9 k-mesh, bands at 81 k-points): 2.1 min on 4 vCPUs (AMD EPYC).", "Together these used 41 vCPU-minutes."]}}